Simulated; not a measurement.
{"formula": "YScH2Cl4", "space_group": "P-6m2", "property": "spin–orbit splittings at the band edges", "method": {"name": "r²SCAN with spin–orbit coupling", "program": "dft", "known_error": "In our tests on 11 semiconductors with no atom heavier than tellurium, r²SCAN's split-off energies were typically 5% under the measured ones (in Carrier and Wei, arXiv:cond-mat/0403409), while its gaps are usually too narrow, and its spin splittings have had only one test against measurement (Sakano et al., arXiv:1205.3005)."}, "notes": ["The bands, and so the gap, were made self-consistent with spin–orbit coupling, with no atom moved.", "The remaining notes are on the crystal's structure and ground state.", "The gap of a halide in r²SCAN+rVV10 is typically 25 to 35% too narrow, by our tests."], "structure": {"cell": {"a": 3.602, "c": 12.923}, "sites": [["Y", "1a", 0, 0, 0], ["Sc", "1b", 0, 0, 0.5], ["H", "1c", "1/3", "2/3", 0], ["H", "1f", "2/3", "1/3", 0.5], ["Cl", "2h", "1/3", "2/3", 0.3715], ["Cl", "2i", "2/3", "1/3", 0.1387]], "relaxed_in": "r²SCAN+rVV10", "starting_structure": "a calculated one from the Open Quantum Materials Database"}, "values": {"r²SCAN_gap_without_the_coupling_eV": 3.42, "r²SCAN_gap_with_the_coupling_eV": 3.42, "valence_top_at": "Γ", "conduction_bottom_at": "Γ", "valence_spin_splitting_meV": 0, "valence_spin_splitting_coefficient_α_eV_Å": "under 0.05", "conduction_spin_splitting_meV": 0, "conduction_spin_splitting_coefficient_α_eV_Å": "under 0.05"}, "ground_state": {"method": "r²SCAN+rVV10", "program": "dft", "energy_above_hull_meV_per_atom": 23, "magnetic_order": "none"}, "notes_on_the_results": {"notes": ["Without the coupling, the conduction edge at A has three levels within 129 meV. With it, the second pair of levels there lies 7.0 meV higher than the first, and the third 132 meV higher. The closest fit to one threefold level has a split-off energy of 10 meV. That doesn't count as a value, since unrelated levels can fit so small an energy by chance.", "Without the coupling, the valence edge isn't a threefold level that lies clear of the other bands, so it gets no split-off energy.", "Spins at the valence edge: the band's two branches lie within 1 meV of each other. Near Γ they have no splitting that is linear in k, or one with a coefficient under 0.05 eV Å.", "Spins at the conduction edge: the band's two branches lie within 1 meV of each other. Near Γ they have no splitting that is linear in k, or one with a coefficient under 0.05 eV Å."]}, "run_times": {"this_property": ["r²SCAN single point, 2 runs (8 atoms): 7 s (300 k-points) and 9 s (98 k-points) on 4 vCPUs (Intel Xeon).", "r²SCAN single point with band energies, 2 runs (8 atoms, 98 k-points): 9 s (bands at 7 k-points) and 15 s (bands at 58 k-points) on 4 vCPUs (Intel Xeon).", "r²SCAN+SOC single point with band energies (8 atoms, 98 k-points, with a search for the band edges over many further k-points): 13 s on 16 vCPUs (Intel Xeon).", "Together these used 6.1 vCPU-minutes."]}}